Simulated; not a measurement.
{"formula": "La4Ni2Zn3", "space_group": "P2/m", "property": "electric field gradients and quadrupole couplings", "method": {"name": "r²SCAN", "program": "our DFT code", "known_error": "In our tests on 74 crystals, 83 quadrupole couplings of various elements lay typically 10% from the measured ones, and within 25% four times in five, though small ones can be far off."}, "notes": ["The gradients are for atoms at rest. Vzz is the tensor's principal value of largest size. A coupling is the size of eQVzz/h, for the isotope's tabulated quadrupole moment Q (Stone, IAEA, INDC(NDS)-0833, 2021). A site's number counts its element's sites in the structure's order.", "The gradient at Ni is less sure than the known error says. In our repeats of gradients over 0.3 × 10²¹ V/m² that passed our other checks, our DFT code's and VASP's sizes differed by over a quarter at 17 of 48 sites of Ni and 12 of 44 of Ir, against 4% of all others."], "caution": "Some of these results are doubtful; see the notes after them.", "structure": {"cell": {"a": 7.291, "b": 3.791, "c": 7.914, "beta": 105.66}, "sites": [["La", "2m", 0.0777, 0, 0.7128], ["La", "2m", 0.3855, 0, 0.2013], ["Ni", "2n", 0.3431, 0.5, 0.8864], ["Zn", "1b", 0, 0.5, 0], ["Zn", "2n", 0.3163, 0.5, 0.5247]], "relaxed_in": "r²SCAN", "starting_structure": "a guess, made by putting other elements into another crystal's structure, and relaxing or resizing it with learned potentials"}, "values": {"sites": {"La1": {"Vzz_1e21_V_per_m2": 8.48, "asymmetry": 0.84, "Vzz_axis": "at 55° to its shortest bond (to Ni)", "isotope": "139La", "quadrupole_coupling_size_MHz": 42.2, "highest_NQR_line_MHz": 8.36}, "La2": {"Vzz_1e21_V_per_m2": 6.35, "asymmetry": 0.99, "isotope": "139La", "quadrupole_coupling_size_MHz": 31.6, "highest_NQR_line_MHz": 6.07}, "Ni": {"Vzz_1e21_V_per_m2": 6.22, "asymmetry": 0.58, "isotope": "61Ni", "quadrupole_coupling_size_MHz": 24.3, "highest_NQR_line_MHz": 12.8}, "Zn1": {"Vzz_1e21_V_per_m2": -4.12, "asymmetry": 0.31, "isotope": "67Zn", "quadrupole_coupling_size_MHz": 12.2, "highest_NQR_line_MHz": 3.58}, "Zn2": {"Vzz_1e21_V_per_m2": 3.23, "asymmetry": 0.32, "isotope": "67Zn", "quadrupole_coupling_size_MHz": 9.54, "highest_NQR_line_MHz": 2.81}}}, "ground_state": {"method": "r²SCAN", "program": "our DFT code", "energy_above_hull_meV_per_atom": 2, "magnetic_order": "none"}, "notes_on_the_results": {"notes": ["At Ni, Zn1 and Zn2, a coarser mesh of k-points may change the gradient by up to a quarter, or by 0.04 × 10²¹ V/m² where it is small.", "Where the asymmetry is near 1, Vzz's sign and axis say little."]}, "run_times": {"this_property": ["Our DFT code, r²SCAN single point with electric field gradients, 2 runs (9 atoms): 27 s (880 k-points) and 54 s (1,872 k-points) on 16 vCPUs (AMD EPYC)."]}}